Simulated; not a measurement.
{"formula": "GaAl2P3", "space_group": "Cc", "property": "point defect", "of": {"defect": "Ga on Al's site", "site": ["Al", "4a", 0.4996, 0.0834, 0.5]}, "method": {"name": "DD-RSH-CAM supercell at one k-point, with the atoms held where r²SCAN left them after a search in PBEsol, and corrected for its size", "program": "VASP 6.6.1, with our DFT code for the band gap and the permittivities, and pydefect 0.10.1 for the correction", "known_error": "This sort of defect wasn't checked systematically, but donors' levels deeper than 0.1 eV were 0.4 eV from measured ones on average, and anion vacancies' 0.2 eV."}, "notes": ["An electron that might trap itself beside it wasn't sought. Only the nearest neighbours are listed, so longer bonds may be left out.", "The remaining notes are on the crystal's structure and ground state.", "The gap in r²SCAN is typically 20 to 30% too narrow, by our tests."], "values": {"host_band_gap_eV": 2.44, "stable_charges": [0], "transition_levels": []}, "structure": {"cell": {"a": 6.702, "b": 11.606, "c": 6.701, "beta": 109.48}, "sites": [["Ga", "4a", 0, 0.083, 0], ["Al", "4a", 0.0002, 0.2499, 0.5001], ["Al", "4a", 0.4996, 0.0834, 0.5], ["P", "4a", 0.3749, 0.4168, 0.1252], ["P", "4a", 0.3752, 0.2503, 0.6251], ["P", "4a", 0.3749, 0.0834, 0.125]], "relaxed_in": "r²SCAN", "starting_structure": "a calculated one from the Alexandria database"}, "ground_state": {"method": "r²SCAN", "program": "our DFT code", "energy_above_hull_meV_per_atom": 3, "magnetic_order": "none"}, "notes_on_the_results": {"notes": ["Charges from +2 to −2 were calculated, in a supercell of 48 atoms whose images lie 10.2 Å apart. There, at one mean-value k-point, away from Γ, VASP relaxed 17 defect structures with PBEsol, and then, with r²SCAN, the best at each charge that the defect held. A relaxation stops, often at its first step in the second functional, once it is predicted to gain under 4 meV more in the first or 8 meV in the second, and that gain is counted. One that runs out of steps may have up to 50 meV left. The size correction (after Kumagai and Oba) uses a static permittivity of 10.1. Of two sites it is on the one that is lowest at a charge of 0, by 0.00 eV in PBEsol. Its other charges were started only there, and on another site its levels may differ.", "VASP then ran DD-RSH-CAM on one of the defect's structures and on the perfect cell, with the atoms held. Those are the states that were stable in r²SCAN or might become so, and the hybrid hasn't tested any other charge. The valence-band top is the perfect cell's highest level, moved by r²SCAN's step from its k-point to the true top, and the gap of 2.4 eV is DD-RSH-CAM's by our DFT code. DD-RSH-CAM's share of exact exchange falls from 100% at short range to 13% at long range, which is the inverse of the crystal's electronic permittivity, and is half way between at 0.4 Å.", "The defect is neutral at every Fermi level, with no level found in the gap. No positive state was found to be stable in the gap. No negative state was found to be stable in the gap.", "Counting from the valence-band top, the study from r²SCAN's energies, in HSE06's gap of 2.3 eV, has no level in the gap.", "At a charge of 0, it has 4 P at 2.38 Å, where Al had 4 P at 2.37 Å."]}, "run_times": {"this_property": ["Our DFT code, r²SCAN DFPT permittivity and Born charges with their ground state (12 atoms, 4×4×4 k-mesh, 6×6×6 k-mesh for the density and further k-points of its own for the field's response): 3.5 min on 4 vCPUs (Intel Xeon 6975P-C).", "Our DFT code, RPA@r²SCAN dielectric matrix at one q-point with its ground state (12 atoms, 3 k-points, 1,025 empty bands, 150 eV screening cutoff): 34 s on 16 vCPUs (AMD EPYC).", "Our DFT code, DD-RSH-CAM single point (12 atoms, 36 k-points): 63 s on 16 vCPUs (AMD EPYC).", "Our DFT code, DD-RSH-CAM's screened stand-in single point with band energies (12 atoms, 36 k-points, bands at 2 k-points): 1.9 min on 16 vCPUs (AMD EPYC).", "Our DFT code, r²SCAN single point (12 atoms, 36 k-points): 8 s on 4 vCPUs (AMD EPYC).", "Our DFT code, HSE06 single point with band energies (12 atoms, 36 k-points, bands at 2 k-points): 63 s on 16 vCPUs (AMD EPYC).", "Our DFT code, r²SCAN single point with band energies (12 atoms, 84 k-points, bands at 4 k-points): 11 s on 4 vCPUs (AMD EPYC).", "Our DFT code, r²SCAN DFPT Γ-point phonons, permittivity and Born charges with their ground state (12 atoms, 4×4×4 k-mesh, 6×6×6 k-mesh for the density and further k-points of its own for the field's response): 83 s on 16 vCPUs (AMD EPYC).", "pydefect, finite-size charge corrections, 14 runs: 2 to 3 s each on 4 vCPUs, summing to 32 s.", "Its runs, timed or not, include those on the perfect crystal, and the semilocal search for the defect's structures."]}}